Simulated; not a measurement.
{"formula": "SrAgNiF6", "space_group": "P2_1/c", "property": "relaxed structure and formation energy", "method": {"name": "r²SCAN+U (U = 2.4 eV on Ni)", "program": "dft", "known_error": "On oxides and halides with a U in our tests, it missed measured formation enthalpies by 0.03 eV per atom and volumes by 1% on average. Its competing phases and elements may have used any of our builds. Put on one zero, their energies agreed within 0.13 meV per atom in nine of ten, but about one magnetic run in fifty ended in another state."}, "notes": ["A learned potential took the relaxation's first steps, and DFT finished it. No distortion of lower symmetry was looked for, except any that an order of spins or orbitals brings, so the crystal may be unstable against one.", "The hull is built from a list of measured and predicted phases of these elements, in the same method. Most of those were relaxed by a learned potential and then loosely by DFT, which in a few left the potential's cell as it was.", "The energies of the metals with a U, and of O₂, F₂ and Cl₂, each have a shift that is fitted to measured formation enthalpies.", "In our tests on fluorides of Cr and Co, the method favoured the metal's higher valence by about 0.2 eV per metal atom, which bears on the energy above the hull.", "A label such as F1 counts that element's sites, in the structure's order.", "The formation energy is relative to fcc Ag, fcc Sr (ferromagnetic in r²SCAN, unlike the real metal; the moments lower that metal by about 8 meV per Sr atom), Ni's fitted energy and F₂'s fitted energy.", "Our list of phases has no other structure of this formula, so none was compared.", "r²SCAN+U can choose the wrong magnetic order, or give one to a crystal that really has none.", "With a U, an order of the d orbitals can distort a crystal far more than it really does."], "caution": "Some of these results are doubtful; see the notes after them.", "values": {"formation_energy_eV_per_atom": -2.555, "energy_above_hull_meV_per_atom": 90, "band_gap_eV": 0.44, "gap_is_direct": true, "least_direct_gap_eV": 0.44, "density_g_per_cm3": 4.93, "volume_Å3_per_atom": 13.77, "magnetic_order": "ferrimagnetic", "kind_of_order_is_decided_in_this_method": true, "net_moment_μB_per_formula_unit": 1.0, "dimensions_of_bonding": 3, "is_polar": false, "nearest_neighbours_Å": {"Ni–F": 1.94, "Ag–F": 2.11, "Sr–F": 2.41}, "neighbours": {"Ag": "6 F at 2.11 to 2.50 Å [AgF₆ octahedron, uneven bonds, angles 71 to 103°]", "Sr": "8 F at 2.41 to 2.87 Å [2 more F at 3.35 to 3.42 Å]", "Ni": "6 F at 1.94 to 2.09 Å [NiF₆ octahedron, angles 80 to 104°]", "F1": "1 Ni at 1.94 Å, 1 Sr at 2.43 Å and 1 Ag at 2.46 Å", "F2, F4 and F5": "1 Ni at 1.97 to 2.06 Å, 1 Ag at 2.11 to 2.17 Å (Ni–F–Ag 123 to 144°) and 1 Sr at 2.41 to 2.59 Å", "F3": "1 Ni at 2.09 Å, 1 Ag at 2.30 Å and 2 Sr at 2.45 and 2.87 Å", "F6": "1 Ni at 1.95 Å, 2 Sr at 2.41 and 2.56 Å and 1 Ag at 2.50 Å"}, "shortest_distances_of_other_pairs_Å": {"Sr–Ni": 3.33, "Ag–Ni": 3.65, "Ag–Sr": 3.69}, "lowest_mixture_of_other_formulas": [{"formula": "SrAgF4", "space_group": "I4/mcm", "share_of_atoms": 0.667, "formation_energy_eV_per_atom": -2.813, "structure_is_by_analogy": true}, {"formula": "NiF2", "space_group": "P4_2/mnm", "share_of_atoms": 0.333, "formation_energy_eV_per_atom": -2.309, "structure_is_from": "the Materials Project"}], "energy_above_that_mixture_meV_per_atom": 90}, "structure": {"cell": {"a": 5.711, "b": 9.956, "c": 8.741, "beta": 94.18}, "sites": [["Ag", "4e", 0.2412, 0.2175, 0.4889], ["Sr", "4e", 0.2647, 0.584, 0.3352], ["Ni", "4e", 0.2428, 0.5761, 0.7393], ["F", "4e", 0.0418, 0.0604, 0.6542], ["F", "4e", 0.0786, 0.7429, 0.6422], ["F", "4e", 0.1393, 0.079, 0.0881], ["F", "4e", 0.4083, 0.0761, 0.3416], ["F", "4e", 0.4348, 0.697, 0.8798], ["F", "4e", 0.487, 0.6059, 0.5989]], "relaxed_in": "r²SCAN+U (U = 2.4 eV on Ni)", "before_relaxation": {"source": "a calculated one from the Alexandria database", "space_group": "P-31c", "cell": {"a": 5.841, "c": 8.877}, "sites": [["Ag", "2b", 0, 0, 0], ["Sr", "2c", "1/3", "2/3", 0.25], ["Ni", "2d", "2/3", "1/3", 0.25], ["F", "12i", 0.0566, 0.3688, 0.6261]]}}, "notes_on_the_results": {"notes": ["The crystal's relaxation began in space group P-31c with 18 atoms in the primitive cell, and didn't keep that symmetry.", "Through its 6 F, Ag shares edges with 2 Sr, and corners with 4 Sr and 6 Ni. Through its 8 F, Sr shares edges with 2 Ag, 2 Sr and 4 Ni, and corners with 4 Ag. Through its 6 F, Ni shares edges with 4 Sr, and corners with 6 Ag.", "Occupations of the d shells' natural orbitals, out of 1 for each spin, with U = 2.4 eV on Ni: Ni, majority 1.00 × 3, 0.98, 0.97 and minority 1.00 × 3, 0.13, 0.10.", "The electrons with a U may settle in several states, and this is the lowest that a search found in this cell. The orbitals with a U have less symmetry than the starting structure, and the atoms were free to follow.", "The band gap is direct, at Γ. Both edges of the gap belong to the majority spin.", "The crystal has moments on Ag, which has no U, and in our tests on such compounds the gap in r²SCAN+U was typically a third of HSE06's."]}, "run_times": {"relaxation_and_ground_state": ["The learned potential PET-OMat, first guess at the structure, which DFT may not use (18 atoms): 11 s on 4 vCPUs (AMD EPYC).", "r²SCAN+U single point, 18 runs (18 atoms): from 18 s to 58 s (both of those: 48 k-points, spin-polarised, light settings) on 4 vCPUs (Intel Xeon), summing to 10 min.", "r²SCAN+U single point, 64 runs (spin-polarised): from 8 s (18 atoms, 75 k-points, light settings) to 4.7 min (72 atoms, 24 k-points, light settings) on 16 vCPUs (Intel Xeon), summing to 60 min.", "r²SCAN+U search for the lowest filling of the orbitals, 2 runs (18 atoms, 12 k-points, spin-polarised, light settings): 42 to 45 s each on 4 vCPUs (Intel Xeon).", "r²SCAN+U search for the lowest filling of the orbitals (72 atoms, 4 k-points, spin-polarised, light settings): 90 s on 16 vCPUs (Intel Xeon).", "r²SCAN+U single point, 2 runs (18 atoms, spin-polarised): 53 s (48 k-points) and 1.8 min (81 k-points, light settings) on 4 vCPUs (Intel Xeon).", "r²SCAN+U single point, 3 runs (spin-polarised, light settings): from 72 s (36 atoms, 48 k-points) to 3.4 min (72 atoms, 24 k-points) on 16 vCPUs (Intel Xeon), summing to 6.0 min.", "r²SCAN+U relaxation, 8 runs (spin-polarised): from 32 s (18 atoms, 245 k-points, 7 steps) to 10 min (72 atoms, 54 k-points, 21 steps) on 16 vCPUs (Intel Xeon), summing to 26 min.", "r²SCAN+U single point with band energies, 3 runs (36 atoms, 84 k-points, spin-polarised): from 38 s (bands at 10 k-points) to 2.1 min (bands at 101 k-points) on 16 vCPUs, summing to 4.3 min.", "Together these used 27 vCPU-hours."]}}